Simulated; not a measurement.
{"formula": "Ti7WN8", "space_group": "Fm-3m", "property": "band gap", "method": {"name": "HSE06, without phonons or spin–orbit coupling, but for the values that name the coupling", "program": "dft", "known_error": "In our tests HSE06 closed several narrow gaps, of up to 0.3 eV, and an optical one of 0.75 eV. A zero can also be false where the real crystal has a lower symmetry."}, "notes": ["The calculation keeps the crystal's symmetry, so it could miss a gap that needs orbitals or charges to order, or atoms to pair."], "values": {"band_gap_eV": 0.0, "band_gap_with_spin_orbit_eV": 0.0}, "structure": {"cell": {"a": 8.484}, "sites": [["Ti", "4a", 0, 0, 0], ["Ti", "24d", 0, 0.25, 0.25], ["W", "4b", 0.5, 0.5, 0.5], ["N", "8c", 0.25, 0.25, 0.25], ["N", "24e", 0.247, 0, 0]], "relaxed_in": "r²SCAN", "starting_structure": "an ordered model of a disordered alloy, made by putting other elements into a structure from the Materials Project or the Crystallography Open Database and relaxing it with the learned potential PET-OMat"}, "ground_state": {"method": "r²SCAN", "program": "dft", "energy_above_hull_meV_per_atom": 53, "band_gap_eV": 0.0, "band_gap_with_spin_orbit_eV": 0.0, "magnetic_order": "none"}, "notes_on_the_results": {"notes": ["When HSE06 is made self-consistent with spin–orbit coupling, there is still no gap."]}, "run_times": {"this_property": ["HSE06 single point with band energies (16 atoms, 5×5×5 k-mesh, bands at 5 k-points): 69 s on 16 vCPUs (AMD EPYC).", "HSE06 single point (16 atoms, 5×5×5 k-mesh): 20 s on 16 vCPUs (AMD EPYC).", "r²SCAN+SOC single point with band energies (16 atoms, 6×6×6 k-mesh, with a search for the band edges over many further k-points): 13 s on 16 vCPUs (AMD EPYC).", "HSE06+SOC single point with band energies (16 atoms, 5×5×5 k-mesh, bands at 2 k-points): 3.6 min on 32 vCPUs (AMD EPYC).", "Together these used 2.4 vCPU-hours."]}}